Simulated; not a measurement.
{"formula": "Co3IrSb12", "space_group": "R-3", "property": "orbital make-up of the electronic states", "method": {"name": "r²SCAN, with Löwdin's projections of the states", "program": "our DFT code", "known_error": "In our tests on 61 crystals, our DFT code and VASP agreed within 0.05 eV on a centre and 1 point on a share nine times in ten, but another choice of orbitals often changes a share by 10 to 60% of itself, and typically moves a centre by 0.1 eV, or by 0.3 for an early metal's d and 0.7 for a metal's p."}, "notes": ["Our DFT code projects the states on free atoms' orbitals, made orthogonal by Löwdin's method, and our own script averages over energy, so counts and shares are approximate.", "A shell's centre is the mean energy of the middle 80% of its filled states, over all its element's atoms, and its marks are the means around their 10% and 90% points. Its count includes its share of the bonds, so a formally empty shell has one too.", "Energies are from the valence-band top, and states are counted down to −12 eV, or −17 for Sb 5s and Sb 5p. A shell may have gaps between its marks, so its centre is a mean and needn't be a level. Weight in a distant band can pull a mark far out, and the centre too.", "The shares of the highest filled and the lowest empty state are means over any states that are degenerate with them. Those within 0.3 eV can differ, since a flatter band nearby can outweigh that state.", "The rest of the states lies in shells that aren't named, such as most elements' outer s, or in no orbital, as between the atoms. Most metals' empty p shells aren't projected on, so their neighbours' counts and shares take in part of that weight.", "These states are calculated without spin–orbit coupling, which would split Ir 5d and Sb 5p.", "The remaining notes are on the crystal's structure and ground state.", "r²SCAN puts the magnetic metals Cr, Fe and Co too low in energy beside many of their compounds, so one that has been made can seem unstable, most of all where that element is among its competing phases."], "caution": "The crystal's structure or ground state is in some doubt; see the notes after the results.", "values": {"filled_shells": {"Co 3d": {"electrons_per_atom": 8.0, "centre_eV": -1.91, "lower_mark_eV": -3.4, "upper_mark_eV": -1.1}, "Ir 5d": {"electrons_per_atom": 8.2, "centre_eV": -3.25, "lower_mark_eV": -5.6, "upper_mark_eV": -1.6}, "Sb 5s": {"electrons_per_atom": 1.7, "centre_eV": -9.52, "lower_mark_eV": -11.9, "upper_mark_eV": -5.1}, "Sb 5p": {"electrons_per_atom": 3.3, "centre_eV": -3.33, "lower_mark_eV": -7.6, "upper_mark_eV": -1.1}}, "shares_within_0.3_eV_of_the_valence_band_top_percent": {"Sb 5p": 77, "Co 3d": 10, "Sb 5s": 4, "Ir 5d": 1, "the rest": 8}, "shares_within_0.3_eV_of_the_conduction_band_bottom_percent": {"Co 3d": 49, "Sb 5p": 27, "Sb 5s": 17, "Ir 5d": 3, "the rest": 4}, "shares_of_the_highest_filled_state_percent": {"Sb 5p": 91, "the rest": 9}, "shares_of_the_lowest_empty_state_percent": {"Co 3d": 63, "Sb 5s": 24, "Sb 5p": 9, "the rest": 4}}, "structure": {"cell": {"a": 12.934, "c": 7.879}, "sites": [["Co", "9d", 0.5, 0, 0.5], ["Ir", "3b", 0, 0, 0.5], ["Sb", "18f", 0.0065, 0.1753, 0.3245], ["Sb", "18f", 0.0583, 0.783, 0.117]], "relaxed_in": "r²SCAN", "starting_structure": "a guess, made by putting other elements into another crystal's structure, and relaxing or resizing it with learned potentials"}, "ground_state": {"method": "r²SCAN", "program": "our DFT code", "energy_above_hull_meV_per_atom": 6, "magnetic_order": "none"}, "notes_on_the_results": {"notes": ["The remaining notes are on the crystal's structure and ground state.", "In r²SCAN, a gap as narrow as this crystal's is often half the real one, or less."]}, "run_times": {"this_property": ["Our DFT code, r²SCAN single point with density of states (16 atoms, 5×5×5 k-mesh, 9×9×9 k-mesh for the density of states): 35 s on 16 vCPUs (AMD EPYC)."]}}